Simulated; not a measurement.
{"formula": "Sr2Cu3ZnSb4", "space_group": "P-4m2", "property": "orbital make-up of the electronic states", "method": {"name": "r²SCAN, with Löwdin's projections of the states", "program": "our DFT code", "known_error": "In our tests on 61 crystals, our DFT code and VASP agreed within 0.05 eV on a centre and 1 point on a share nine times in ten, but another choice of orbitals often changes a share by 10 to 60% of itself, and typically moves a centre by 0.1 eV, or by 0.3 for an early metal's d and 0.7 for a metal's p."}, "notes": ["Our DFT code projects the states on free atoms' orbitals, made orthogonal by Löwdin's method, and our own script averages over energy, so counts and shares are approximate.", "A shell's centre is the mean energy of the middle 80% of its filled states, over all its element's atoms, and its marks are the means around their 10% and 90% points. Its count includes its share of the bonds, so a formally empty shell has one too.", "In our tests against measurement (in arXiv:1505.05245 and arXiv:2007.11150), r²SCAN put the d states of Zn and Cd 1.6 to 3.2 eV too high.", "Energies are from the Fermi level, and states are counted down to −12 eV, or −17 for Zn 3d, Sb 5s and Sb 5p. A shell may have gaps between its marks, so its centre is a mean and needn't be a level. Weight in a distant band can pull a mark far out, and the centre too.", "Densities of states are of both spins, and are converged to about 5%, except beside narrow peaks and in dips. Those at the Fermi level are averaged over about 0.1 eV, so beside a steep edge they take in its tail.", "The rest of the states lies in shells that aren't named, such as most elements' outer s, or in no orbital, as between the atoms. Most metals' empty p shells aren't projected on, so their neighbours' counts and shares take in part of that weight.", "The empty d shell of Sr is projected on for the shares, and not for the counts.", "The d shell of Sr is wide enough to take in part of the neighbours' states, so its weight at the Fermi level can be too high.", "These states are calculated without spin–orbit coupling, which would split Sb 5p."], "values": {"filled_shells": {"Cu 3d": {"electrons_per_atom": 9.8, "centre_eV": -3.31, "lower_mark_eV": -4.2, "upper_mark_eV": -2.2}, "Zn 3d": {"electrons_per_atom": 10.0, "centre_eV": -8.12, "lower_mark_eV": -8.2, "upper_mark_eV": -8.0}, "Sb 5s": {"electrons_per_atom": 1.8, "centre_eV": -9.85, "lower_mark_eV": -11.5, "upper_mark_eV": -4.3}, "Sb 5p": {"electrons_per_atom": 4.2, "centre_eV": -3.4, "lower_mark_eV": -6.1, "upper_mark_eV": -1.0}}, "states_at_the_fermi_level_per_eV_per_atom": 0.15, "mean_states_per_eV_per_atom_in_ranges_from_the_fermi_level": {"−1.5 to 0 eV": 0.33, "−0.3 to 0 eV": 0.15, "0 to 0.3 eV": 0.16, "0 to 1.5 eV": 0.26}, "shares_at_the_fermi_level_percent": {"Sb 5p": 50, "Sr 4d": 12, "Cu 3d": 10, "Sb 5s": 7, "the rest": 21}, "states_at_the_fermi_level_per_eV_per_atom_of_its_element": {"Sr 4d": 0.085, "Cu 3d": 0.051, "Zn 3d": 0.003, "Sb 5s": 0.024, "Sb 5p": 0.18}}, "structure": {"cell": {"a": 4.613, "c": 10.832}, "sites": [["Sr", "2g", 0, 0.5, 0.2478], ["Cu", "1a", 0, 0, 0], ["Cu", "2g", 0, 0.5, 0.6278], ["Zn", "1b", 0.5, 0.5, 0], ["Sb", "1c", 0.5, 0.5, 0.5], ["Sb", "1d", 0, 0, 0.5], ["Sb", "2g", 0, 0.5, 0.8649]], "relaxed_in": "r²SCAN", "starting_structure": "a calculated one from the Alexandria database"}, "ground_state": {"method": "r²SCAN", "program": "our DFT code", "energy_above_hull_meV_per_atom": 21, "magnetic_order": "none"}, "notes_on_the_results": {"notes": ["Within 1.5 eV of the Fermi level the density of states, per eV and atom and averaged over about 0.1 eV, is highest (0.68) at the upper end of that range. Within 1.5 eV of the Fermi level it is lowest (0.086) at +0.35 eV."]}, "run_times": {"this_property": ["Our DFT code, r²SCAN single point with density of states, 2 runs (10 atoms, 256 k-points, 1,176-point k-mesh for the density of states): 33 to 45 s each on 16 vCPUs (AMD EPYC).", "Of these, the runs added for the analysis of the shells (methods run: r²SCAN) used 8.8 vCPU-minutes.", "Of these, the runs added for the analysis of the Fermi level (methods run: r²SCAN) used 12 vCPU-minutes.", "A calculation may also rest on runs that weren't added for it."]}}